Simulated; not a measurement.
{"formula": "RaEuHfZrO6", "space_group": "F-43m", "property": "band gap", "method": {"name": "HSE06, without phonons or spin–orbit coupling, but for the values that name the coupling", "program": "our DFT code", "known_error": "In our tests on three rock-salt chalcogenides of divalent europium, HSE06's gap was 1 to 1.5 eV narrower than the measured one, and we have no test on its other compounds."}, "notes": ["With divalent europium this gap depends on the code: VASP's is usually about 0.3 eV narrower than our DFT code's.", "That is with the moments along c, and is only an estimate, since a magnet's band edges may be other states in the two methods.", "The remaining notes are on the crystal's structure and ground state.", "Nearly all the compounds of Ra from which the hull is built are copies of like elements' compounds, so a missing competing phase is likelier than usual.", "r²SCAN can make the volume of a compound of divalent Eu 5% too small.", "r²SCAN puts europium's filled 4f states too high, so the real gap may be much wider than r²SCAN's.", "r²SCAN can choose the wrong magnetic order, or give one to a crystal that really has none."], "structure": {"cell": {"a": 8.364}, "sites": [["Ra", "4a", 0, 0, 0], ["Eu", "4b", 0.5, 0.5, 0.5], ["Hf", "4c", 0.25, 0.25, 0.25], ["Zr", "4d", 0.75, 0.75, 0.75], ["O", "24g", 0.0009, 0.25, 0.25]], "relaxed_in": "r²SCAN", "starting_structure": "a guess, made by putting other elements into another crystal's structure, with its cell estimated from like compounds, by learned potentials and a fit to DFT's volumes"}, "values": {"band_gap_eV": 2.81, "gap_type": "direct", "valence_top_at": "Γ", "conduction_bottom_at": "Γ", "least_direct_gap_eV": 2.81, "band_gap_with_spin_orbit_eV": 2.47}, "ground_state": {"method": "r²SCAN", "program": "our DFT code", "energy_above_hull_meV_per_atom": 45, "band_gap_eV": 0.77, "band_gap_with_spin_orbit_eV": 0.43, "magnetic_order": "ferromagnetic"}, "notes_on_the_results": {"notes": ["Both edges belong to the majority spin.", "The gap with spin–orbit coupling is HSE06's, less the 0.34 eV that the coupling takes from the gap in r²SCAN on this structure."]}, "run_times": {"this_property": ["Our DFT code, HSE06 single point (10 atoms, 4×4×4 k-mesh, spin-polarised): 45 s on 16 vCPUs (Intel Xeon)."]}}